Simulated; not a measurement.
{"formula": "AgAlSeS", "space_group": "I2_12_12_1", "property": "Pockels effect", "method": {"name": "r²SCAN perturbation theory for χ⁽²⁾, the Raman tensors, the Born charges and the vibrations at Γ, in a clamped cell at 0 K and at low optical frequency", "program": "The DFT code, with our own scripts for combining those by Veithen, Gonze and Ghosez's formula", "known_error": "In our tests on ten bulk crystals with gaps over 1.5 eV in r²SCAN, a main entry was typically 16% from the measured one and 0.6 to 1.3 times it, but three or four times off against films of AlN and GaN, and other entries were rougher."}, "notes": ["r is in Voigt's notation, with x, y and z along a, b and c. Symmetry gives the entries that aren't listed, and all change sign in the inverted crystal.", "Each largest value is over all polarisations of the light and directions of the field. The field's sense, which isn't given, is the one that makes r positive, and its parts' signs follow that.", "A field E changes the refractive index n by −n³rE/2.", "The remaining notes are on the crystal's structure and ground state.", "r²SCAN puts Cu's and Ag's filled d levels too high, so such a compound's gap is typically 0.6 to 1.1 eV too narrow, and can close."], "values": {"largest_r_pm_per_V": 2.14, "largest_n3r_pm_per_V": 29.1, "largest_n3r_over_the_permittivity_along_the_field_pm_per_V": 3.58, "of_the_largest_r": {"light_polarised": "at θ = 52° from z and φ = 57° from x", "field": "at θ = 59° from z and φ = 24° from x", "electrons_part_pm_per_V": 0.92, "ions_part_pm_per_V": 1.22, "clamped_permittivity_along_the_field": 8.15, "vibrations_that_give_most": [{"frequency_cm-1": 99, "part_pm_per_V": 0.45, "kinetic_energy": "58% on Ag, 15% on Se, 14% on S and 13% on Al"}, {"frequency_cm-1": 209, "part_pm_per_V": 0.2, "kinetic_energy": "85% on S and 13% on Ag"}]}, "r_pm_per_V": {"r41": 2.09, "r63": 1.89, "r52": 1.39}, "electrons_parts_pm_per_V": {"r41": 0.83, "r63": 0.8, "r52": 0.85}, "ions_parts_pm_per_V": {"r41": 1.26, "r63": 1.09, "r52": 0.54}, "refractive_indices_for_light_polarised": {"along a": 2.387, "along b": 2.423, "along c": 2.344}}, "structure": {"cell": {"a": 5.763, "b": 5.96, "c": 10.63}, "sites": [["Ag", "4c", 0, 0.25, 0.1068], ["Al", "4c", 0, 0.25, 0.6213], ["Se", "4a", 0.2801, 0, 0.25], ["S", "4b", 0.25, 0.5515, 0]], "relaxed_in": "r²SCAN", "starting_structure": "a calculated one from the Open Quantum Materials Database"}, "ground_state": {"method": "r²SCAN", "program": "dft", "energy_above_hull_meV_per_atom": 4, "magnetic_order": "none"}, "notes_on_the_results": {"notes": ["The electrons' response keeps r²SCAN's own gap, which is about 2.2 eV on its k-mesh, though a mesh can miss the band edges. The cell is clamped, as above its acoustic resonances, so the part that a piezoelectric strain adds is left out.", "The product n³r is largest for about the same light and field as r.", "The ratio of n³r to the clamped permittivity along the field is largest for about the same light and field as r."]}, "run_times": {"this_property": ["r²SCAN DFPT Raman tensors and χ⁽²⁾ with their ground state (8 atoms, 4×4×4 k-mesh, 7×7×7 k-mesh for the density and further k-points of its own for the field's response): 1.7 min on 16 vCPUs (AMD EPYC).", "r²SCAN DFPT Γ-point phonons, permittivity and Born charges with their ground state (8 atoms, 75 k-points, further k-points of its own for the field's response): 35 s on 16 vCPUs (AMD EPYC).", "Together these used 37 vCPU-minutes."]}}